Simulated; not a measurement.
{"formula": "NbIr", "space_group": "P2_1/m", "property": "relaxed structure and formation energy", "method": {"name": "r²SCAN", "program": "dft", "known_error": "On alloys and other crystals with few anions or none in our tests, it missed measured formation enthalpies by 0.05 eV per atom and volumes by 1.5% on average. Its competing phases and elements may have used any of our builds. Put on one zero, their energies agreed within 0.13 meV per atom in nine of ten, but about one magnetic run in fifty ended in another state."}, "notes": ["The values with spin–orbit coupling rest on a further run, with no atom moved. All the others leave it out.", "The hull is built from a list of measured and predicted phases of these elements, in the same method. Most of those were relaxed by a learned potential and then loosely by DFT, which in a few left the potential's cell as it was.", "In our tests the cohesive energies of 22 transition metals missed by 0.4 eV per atom on average, and a compound carries its elements' errors in proportion.", "The states at the Fermi level are averaged over about 0.1 eV.", "The formation energy is relative to bcc Nb and fcc Ir."], "structure": {"cell": {"a": 2.84, "b": 4.621, "c": 4.928, "beta": 96.28}, "sites": [["Nb", "2e", 0.0892, 0.25, 0.3117], ["Ir", "2e", 0.4769, 0.25, 0.8199]], "relaxed_in": "r²SCAN", "before_relaxation": {"source": "a calculated one from the Alexandria database", "space_group": "P2_1/m", "cell": {"a": 2.854, "b": 4.647, "c": 4.952, "beta": 95.5}, "sites": [["Nb", "2e", 0.084, 0.25, 0.313], ["Ir", "2e", 0.4809, 0.25, 0.8208]]}}, "values": {"formation_energy_eV_per_atom": -0.589, "energy_above_hull_meV_per_atom": 0, "cohesive_energy_eV_per_atom": 7.37, "band_gap_eV": 0.0, "states_at_fermi_level_per_eV_per_atom": 0.6, "unenhanced_sommerfeld_coefficient_mJ_per_K2_per_mol_of_atoms": 1.43, "density_g_per_cm3": 14.73, "volume_Å3_per_atom": 16.07, "magnetic_order": "none", "formation_energy_with_spin_orbit_eV_per_atom": -0.588, "band_gap_with_spin_orbit_eV": 0.0, "states_at_fermi_level_with_spin_orbit_per_eV_per_atom": 0.63, "dimensions_of_bonding": 3, "is_polar": false, "nearest_neighbours_Å": {"Nb–Ir": 2.62}, "neighbours": {"Nb": "8 Ir (7 at 2.62 to 2.85 and 1 at 3.20 Å) and 4 Nb (2 at 2.84 and 2 at 3.04 Å)", "Ir": "8 Nb (7 at 2.62 to 2.85 and 1 at 3.20 Å) and 4 Ir (2 at 2.84 and 2 at 2.91 Å) [anticuboctahedron]"}, "lowest_mixture_of_other_formulas": [{"formula": "Nb3Ir", "space_group": "Pm-3n", "share_of_atoms": 0.5, "formation_energy_eV_per_atom": -0.487, "structure_is_from": "the Materials Project"}, {"formula": "NbIr3", "space_group": "P6_3/mmc", "share_of_atoms": 0.5, "formation_energy_eV_per_atom": -0.687, "structure_is_by_analogy": true}], "energy_above_that_mixture_meV_per_atom": -3}, "measured": ["Measured on IrNb (phase not stated): band gap 0 eV (a metal, no gap).", "Measured on IrNb (L1_0, P4/mmm): density 15.2 g/cm³.", "Measured on NbIr (P4/mmm): volume 15.68 Å³/atom (diffraction).", "Measured on NbIr (P4/mmm): volume 15.66 Å³/atom (diffraction)."], "notes_on_the_results": {"notes": ["DFT reaches this structure both by itself and after a learned potential has taken the relaxation's first steps. No distortion of lower symmetry was looked for, except any that an order of spins or orbitals brings, so the crystal may be unstable against one.", "The NbIr₃ in the mixture lies 9 meV per atom below a measured form, which is in space group Pm-3m (COD 1538111).", "Another structure of this formula, in space group Cmcm, lies 1 meV per atom below the crystal, which counts as a tie, and has nearly the same volume.", "No lower state came from starting with parallel or opposed spins."]}, "run_times": {"relaxation_and_ground_state": ["The learned potential PET-MAD, first guess at the structure, which DFT may not use (4 atoms): 13 s on 4 vCPUs (Intel Xeon).", "r²SCAN single point, 12 runs: from 8 s (4 atoms, 480 k-points, light settings) to 30 s (8 atoms, 252 k-points, spin-polarised, light settings) on 4 vCPUs (Intel Xeon), summing to 3.6 min.", "r²SCAN relaxation, 3 runs (4 atoms): from 12 s (224 k-points, 5 steps) to 33 s (528 k-points, 10 steps) on 4 vCPUs (Intel Xeon), summing to 65 s.", "r²SCAN relaxation (4 atoms, 3,360 k-points, 9 steps): 37 s on 16 vCPUs (Intel Xeon).", "r²SCAN single point with band energies (4 atoms, 672 k-points, bands at 934 k-points): 9 s on 16 vCPUs (Intel Xeon).", "r²SCAN single point with density of states (4 atoms, 2,420 k-points): 13 s on 16 vCPUs (Intel Xeon).", "r²SCAN+SOC single point with density of states (4 atoms, 2,420 k-points): 37 s on 16 vCPUs (Intel Xeon).", "Together these used 45 vCPU-minutes."]}}